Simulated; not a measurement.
{"formula": "Sc3Cu4Ga7", "space_group": "C2/m", "property": "relaxed structure and formation energy", "method": {"name": "r²SCAN", "program": "dft", "known_error": "On alloys and other crystals with few anions or none in our tests, it missed measured formation enthalpies by 0.05 eV per atom and volumes by 1.5% on average. Its competing phases and elements may have used any of our builds. Put on one zero, their energies agreed within 0.13 meV per atom in nine of ten, but about one magnetic run in fifty ended in another state."}, "notes": ["A learned potential took the relaxation's first steps, and DFT finished it. No distortion of lower symmetry was looked for, except any that an order of spins or orbitals brings, so the crystal may be unstable against one.", "The hull is built from a list of measured and predicted phases of these elements, in the same method. Most of those were relaxed by a learned potential and then loosely by DFT, which in a few left the potential's cell as it was.", "In our tests the cohesive energies of 22 transition metals missed by 0.4 eV per atom on average, and a compound carries its elements' errors in proportion.", "The states at the Fermi level are averaged over about 0.1 eV.", "A label such as Sc1 counts that element's sites, in the structure's order.", "The formation energy is relative to hcp Sc (ferromagnetic in r²SCAN, unlike the real metal; the moments lower that metal by about 40 meV per Sc atom), fcc Cu and α-Ga.", "Our list of phases has no other structure of this formula, so none was compared."], "structure": {"cell": {"a": 14.9, "b": 4.031, "c": 9.183, "beta": 127.39}, "sites": [["Sc", "2a", 0, 0, 0], ["Sc", "4i", 0.2994, 0, 0.2897], ["Cu", "4i", 0.346, 0, 0.9854], ["Cu", "4i", 0.4965, 0, 0.6783], ["Ga", "2c", 0, 0, 0.5], ["Ga", "4i", 0.1406, 0, 0.865], ["Ga", "4i", 0.143, 0, 0.4255], ["Ga", "4i", 0.3504, 0, 0.7334]], "relaxed_in": "r²SCAN", "before_relaxation": {"source": "a guess, made by putting other elements into another crystal's structure, and relaxing or resizing it with learned potentials", "space_group": "C2/m", "cell": {"a": 14.944, "b": 4.035, "c": 9.189, "beta": 127.71}, "sites": [["Sc", "2a", 0, 0, 0], ["Sc", "4i", 0.3008, 0, 0.2909], ["Cu", "4i", 0.3422, 0, 0.9837], ["Cu", "4i", 0.4953, 0, 0.6828], ["Ga", "2c", 0, 0, 0.5], ["Ga", "4i", 0.1372, 0, 0.8622], ["Ga", "4i", 0.1421, 0, 0.4223], ["Ga", "4i", 0.3487, 0, 0.7339]]}}, "values": {"formation_energy_eV_per_atom": -0.46, "energy_above_hull_meV_per_atom": 6, "cohesive_energy_eV_per_atom": 3.86, "band_gap_eV": 0.0, "states_at_fermi_level_per_eV_per_atom": 0.27, "unenhanced_sommerfeld_coefficient_mJ_per_K2_per_mol_of_atoms": 0.63, "density_g_per_cm3": 6.65, "volume_Å3_per_atom": 15.65, "magnetic_order": "none", "dimensions_of_bonding": 3, "is_polar": false, "nearest_neighbours_Å": {"Cu–Ga": 2.35, "Cu–Cu": 2.5, "Ga–Ga": 2.53, "Sc–Cu": 2.87, "Sc–Ga": 2.9}, "neighbours": {"Sc1": "8 Ga (4 at 2.90, 2 at 3.01 and 2 at 3.11 Å), 4 Cu at 3.00 Å and 2 Sc at 3.55 Å", "Sc2": "5 Cu at 2.87 to 3.26 Å, 10 Ga at 2.90 to 3.24 Å and 1 Sc at 3.55 Å", "Cu1": "4 Ga (1 at 2.35, 2 at 2.38 and 1 at 2.54 Å), 1 Cu at 2.50 Å and 5 Sc (2 at 2.91, 2 at 3.00 and 1 at 3.26 Å)", "Cu2": "1 Cu at 2.50 Å, 7 Ga (1 at 2.52, 4 at 2.62 and 2 at 2.67 Å) and 2 Sc at 2.87 and 2.94 Å", "Ga1": "4 Ga (2 at 2.60 and 2 at 2.66 Å), 4 Cu at 2.62 Å and 4 Sc at 3.12 Å", "Ga2": "5 Cu (2 at 2.38, 1 at 2.54 and 2 at 2.67 Å), 1 Ga at 2.66 Å and 4 Sc (2 at 2.90, 1 at 3.01 and 1 at 3.10 Å)", "Ga3": "4 Ga (2 at 2.53, 1 at 2.60 and 1 at 2.63 Å), 2 Cu at 2.62 Å and 4 Sc (2 at 2.99, 1 at 3.11 and 1 at 3.24 Å)", "Ga4": "2 Cu at 2.35 and 2.52 Å, 3 Ga (2 at 2.53 and 1 at 2.63 Å) and 4 Sc (2 at 2.90 and 2 at 2.92 Å)"}, "lowest_mixture_of_other_formulas": [{"formula": "ScCuGa2", "space_group": "Cmcm", "share_of_atoms": 0.762, "formation_energy_eV_per_atom": -0.516, "structure_is_from": "Alexandria"}, {"formula": "ScCu6Ga6", "space_group": "Immm", "share_of_atoms": 0.206, "formation_energy_eV_per_atom": -0.277, "structure_is_from": "Alexandria"}, {"formula": "ScGa3", "space_group": "Pm-3m", "share_of_atoms": 0.032, "formation_energy_eV_per_atom": -0.513, "structure_is_from": "the Materials Project"}], "energy_above_that_mixture_meV_per_atom": 6}, "notes_on_the_results": {"notes": ["The relaxed crystal is itself among the listed phases, one built by analogy with a form of Y₃Cu₄Ga₇.", "No lower state came from starting with parallel or opposed spins.", "Its electrons could fill whole bands, but these overlap the next by at least 1.31 eV."]}, "run_times": {"relaxation_and_ground_state": ["The learned potential PET-MAD, first guess at the structure, which DFT may not use (14 atoms): 10 s on 4 vCPUs (Intel Xeon).", "r²SCAN single point, 4 runs (14 atoms): from 19 s (135 k-points, light settings) to 24 s (48 k-points, spin-polarised) on 4 vCPUs (AMD EPYC), summing to 87 s.", "r²SCAN single point, 10 runs: from 7 s (14 atoms, 192 k-points, light settings) to 42 s (28 atoms, 90 k-points, spin-polarised, light settings) on 16 vCPUs (AMD EPYC), summing to 3.0 min.", "r²SCAN relaxation (14 atoms, 160 k-points, 5 steps): 18 s on 16 vCPUs (AMD EPYC).", "r²SCAN single point with band energies (14 atoms, 240 k-points, bands at 309 k-points): 27 s on 16 vCPUs (AMD EPYC).", "Together these used 67 vCPU-minutes."]}}